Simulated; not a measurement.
{"formula": "SrIr4Ga6", "space_group": "P-6m2", "property": "electric field gradients and quadrupole couplings", "method": {"name": "r²SCAN", "program": "dft", "known_error": "These runs use's own PAW data, which differ from the ground state's."}, "notes": ["The gradients are for atoms at rest. Vzz is the tensor's principal value of largest size. A coupling is the size of eQVzz/h, for the isotope's tabulated quadrupole moment Q (Stone, IAEA, INDC(NDS)-0833, 2021). A site's number counts its element's sites in the structure's order.", "Spin–orbit coupling is left out, which can move the gradients at and beside Ir. In our tests it moved some heavy elements' by next to nothing, and Bi's in Bi₂Se₃ by over half."], "caution": "Some of these results are doubtful; see the notes after them.", "structure": {"cell": {"a": 7.414, "c": 3.89}, "sites": [["Sr", "1a", 0, 0, 0], ["Ir", "1c", "1/3", "2/3", 0], ["Ir", "3k", 0.7944, 0.2056, 0.5], ["Ga", "3j", 0.5321, 0.4679, 0], ["Ga", "3k", 0.1939, 0.8061, 0.5]], "relaxed_in": "r²SCAN", "starting_structure": "a calculated one from the Alexandria database"}, "values": {"sites": {"Sr": {"Vzz_1e21_V_per_m2": -4.41, "asymmetry": 0.0, "isotope": "87Sr", "quadrupole_coupling_size_MHz": 32.5, "highest_NQR_line_MHz": 5.42}, "Ir1": {"Vzz_1e21_V_per_m2": 3.71, "asymmetry": 0.0, "Vzz_axis": "along c", "isotope": "191Ir", "quadrupole_coupling_size_MHz": 73.1, "highest_NQR_line_MHz": 36.6}, "Ir2": {"Vzz_1e21_V_per_m2": 19.4, "asymmetry": 0.48, "Vzz_axis": "along c", "isotope": "191Ir", "quadrupole_coupling_size_MHz": 383, "highest_NQR_line_MHz": 199}, "Ga1": {"Vzz_1e21_V_per_m2": -3.89, "asymmetry": 0.01, "isotope": "69Ga", "quadrupole_coupling_size_MHz": 16.1, "highest_NQR_line_MHz": 8.04}, "Ga2": {"Vzz_1e21_V_per_m2": 5.65, "asymmetry": 0.51, "isotope": "69Ga", "quadrupole_coupling_size_MHz": 23.3, "highest_NQR_line_MHz": 12.2}}}, "ground_state": {"method": "r²SCAN", "program": "dft", "energy_above_hull_meV_per_atom": 67, "magnetic_order": "none"}, "notes_on_the_results": {"notes": ["By Löwdin's projections in the DFT code, Ir1's d orbitals hold 8.19 electrons, and dxy + dx²−y² − (dxz + dyz)/2 − dz² is +0.07, with z along the axis of Vzz; Ir2's d orbitals hold 8.15 electrons, and dxy + dx²−y² − (dxz + dyz)/2 − dz² is −0.03, with z along the axis of Vzz. These counts move charge from anions to cations, so they compare only between sites with like neighbours, and to about 0.03 electron. A positive imbalance makes Vzz more positive, but uneven p orbitals, which aren't counted, often outweigh it.", "The gradient at Ir1 and Ir2 is less sure than the known error says.", "At Sr, Ga1 and Ga2, a coarser mesh of k-points may change the gradient by up to a quarter, or by 0.04 × 10²¹ V/m² where it is small."]}, "run_times": {"this_property": ["r²SCAN single point with electric field gradients (11 atoms, 1,296 k-points): 77 s on 4 vCPUs (Intel Xeon).", "r²SCAN single point with electric field gradients on a coarser k-mesh as a check (11 atoms, 637 k-points): 33 s on 4 vCPUs (Intel Xeon).", "r²SCAN single point (11 atoms, 637 k-points): 50 s on 4 vCPUs (Intel Xeon).", "Together these used 11 vCPU-minutes."]}}